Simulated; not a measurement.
{"formula": "Ti3B3N", "space_group": "Cmcm", "property": "plasma frequency and Fermi velocity", "method": {"name": "r²SCAN", "program": "The DFT code and BoltzTraP2 26.3.1", "known_error": "In our tests on 28 metals, its plasma frequencies missed the measured ones by 13% in the median and were mostly too high, most of all in the magnets Fe and FeSn, at 1.7 and 2.6 times the measured."}, "notes": ["BoltzTraP2 interpolated the bands from 5029 irreducible k-points. The sums over the Fermi surface are at 300 K, without spin–orbit coupling. The plasma frequency is Drude's, unscreened. All electrons are taken to have one mean free path λ, which isn't calculated. Correlations that make electrons heavier are left out."], "structure": {"cell": {"a": 3.179, "b": 27.504, "c": 3.015}, "sites": [["Ti", "4c", 0, 0.0477, 0.25], ["Ti", "4c", 0, 0.714, 0.25], ["Ti", "4c", 0, 0.8596, 0.25], ["B", "4c", 0, 0.4202, 0.25], ["B", "4c", 0, 0.484, 0.25], ["B", "4c", 0, 0.6133, 0.25], ["N", "4c", 0, 0.7875, 0.25]], "relaxed_in": "r²SCAN", "starting_structure": "a calculated one, made by putting other elements into a structure from the Materials Project or the Crystallography Open Database and relaxing it with the learned potential PET-OMat"}, "values": {"plasma_frequency_eV": 2.95, "rms_fermi_velocity_1e5_m_per_s": 3.32, "resistivity_times_mean_free_path_1e-16_ohm_m2": 21.0, "lowest_plasma_frequency_eV": 2.33, "highest_plasma_frequency_eV": 3.29, "resistivity_times_mean_free_path_along_best_axis_1e-16_ohm_m2": 17.4, "resistivity_times_mean_free_path_along_worst_axis_1e-16_ohm_m2": 32.6}, "ground_state": {"method": "r²SCAN", "program": "dft", "energy_above_hull_meV_per_atom": 20, "magnetic_order": "none"}, "notes_on_the_results": {"notes": ["The plasma frequency is 3.29 eV along c, 3.13 along a and 2.33 along b, with a root mean square of 2.95.", "The resistivity times λ is 17.4 × 10⁻¹⁶ Ω m² along c, 18.3 along a and 32.6 along b, with a harmonic mean of 21.0."]}, "run_times": {"this_property": ["r²SCAN single point with band energies, 12 runs (14 atoms, 324 k-points): from 8 s (bands at 128 k-points) to 37 s (bands at 1,676 k-points) on 16 vCPUs (AMD EPYC), summing to 3.5 min.", "BoltzTraP2, band interpolation and Boltzmann transport, 4 runs (14 atoms): from 4 s (6 bands, 128 irreducible k-points) to 19 s (7 bands, 1,888 irreducible k-points) on 4 vCPUs (Intel Xeon), summing to 32 s.", "BoltzTraP2, band interpolation and Boltzmann transport (14 atoms, 7 bands, 5,029 irreducible k-points): 83 s on 32 vCPUs (Intel Xeon).", "Together these used 1.7 vCPU-hours."]}}